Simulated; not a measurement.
{"formula": "Pb2(CO3)Cl2", "space_group": "P4/mbm", "property": "refractive index and optical absorption", "method": {"name": "r²SCAN with spin–orbit coupling, by independent particles, with the shift that would give HSE06's gap without the coupling, and without excitons, local fields or phonons", "program": "dft", "known_error": "In our tests it missed 15 measured gaps of compounds of Tl, Pb or Bi by 0.4 eV on average, mostly too low, and eight refractive indices were 4% too high."}, "notes": ["Each transition is smeared by 0.1 eV, which limits how well an onset is placed.", "In our tests on five halides of Tl or Pb, HSE06's gap with the coupling was 0.4 to 1.0 eV narrower than the measured one.", "The remaining notes are on the crystal's structure and ground state.", "The gap in r²SCAN is typically 20 to 30% too narrow, by our tests.", "With spin–orbit coupling a gap in r²SCAN is usually too narrow, so it needn't be nearer the real one than the gap without."], "structure": {"cell": {"a": 8.156, "c": 8.936}, "sites": [["Pb", "8k", 0.1656, 0.6656, 0.2587], ["C", "4g", 0.3222, 0.8222, 0], ["O", "4g", 0.2093, 0.7093, 0], ["O", "8k", 0.3725, 0.8725, 0.1276], ["Cl", "4e", 0, 0, 0.2412], ["Cl", "4h", 0.3516, 0.8516, 0.5]], "relaxed_in": "r²SCAN", "starting_structure": "a measured one from the Crystallography Open Database"}, "values": {"refractive_index_at_long_wavelengths": 2.12, "electronic_permittivity": 4.5, "refractive_index_at_589_nm": 2.21, "birefringence_at_long_wavelengths": 0.007, "birefringence_at_589_nm": 0.001, "abbe_number": 18, "onset_of_direct_absorption_at_1_per_μm_eV": 3.97, "onset_above_band_gap_eV": 0.16, "onset_of_direct_absorption_at_10_per_μm_eV": 4.32, "direct_absorption_at_589_nm_per_μm": 0, "efficiency_of_an_ideal_solar_cell_0.5_μm_thick_by_direct_absorption_percent": 0.1}, "measured": ["The measured refractive index is 2.143, for visible light polarised along c (quoted by Fleischer et al., U.S. Geological Survey Bulletin 1627, 1984).", "The measured refractive index is 2.116, for visible light polarised in the basal plane (quoted by Fleischer et al., U.S. Geological Survey Bulletin 1627, 1984).", "An index that is measured with visible or near-infrared light lies above its long-wavelength limit, and the more so the nearer the light is to the gap.", "Measured: refractive index 2.12 (phosgenite, at 589 nm, anisotropic crystal).", "Measured: refractive index 2.12 (phosgenite, at 589 nm, single listed index).", "Measured: size of the birefringence 0.028 (phosgenite, at 589 nm)."], "ground_state": {"method": "r²SCAN", "program": "dft", "energy_above_hull_meV_per_atom": 0, "magnetic_order": "none"}, "notes_on_the_results": {"notes": ["Every transition is moved up by 0.57 eV, which without the coupling would make the least direct gap 4.33 eV, as in HSE06. The coupling narrows r²SCAN's least direct gap by 0.52 eV, to 3.24 eV, which the shift makes 3.81 eV. It narrows r²SCAN's band gap by 0.52 eV, and the same change turns the 4.33 eV in HSE06 into 3.80 eV.", "The polarisations' onsets lie close together: their spread, from where one reaches 1 per μm to where all do, is 0.06 eV.", "Up to 11 eV, the mean ε₂, smoothed, has a peak of 6.2 at 5.4 eV.", "Without the coupling, by the same functional and shift, absorption would reach 1 per μm at 4.68 eV, which is 0.35 eV above its band gap of 4.33 eV; the spread between polarisations would be 0.16 eV; the index at 589 nm would be 2.14; the Abbe number would be 22.5; a film's efficiency would be 0.0%."]}, "run_times": {"this_property": ["r²SCAN single point (32 atoms, 5×5×5 k-mesh): 17 s on 16 vCPUs (AMD EPYC).", "HSE06 single point with band energies (32 atoms, 3×3×3 k-mesh, bands at 5 k-points): 67 s on 16 vCPUs (AMD EPYC).", "r²SCAN+SOC single point with band energies (32 atoms, 3×3×3 k-mesh, with a search for the band edges over many further k-points): 28 s on 16 vCPUs (AMD EPYC).", "r²SCAN+SOC single point with independent-particle optics (32 atoms, 54 k-points, 1,458-point k-mesh for the optics, 234 empty bands): 1.8 h on 32 vCPUs (AMD EPYC).", "r²SCAN single point with independent-particle optics (32 atoms, 54 k-points, 1,458-point k-mesh for the optics, 117 empty bands): 6.1 min on 16 vCPUs (AMD EPYC).", "r²SCAN single point with independent-particle optics (32 atoms, 36 k-points, 117 empty bands): 11 min on 4 vCPUs (AMD EPYC).", "Together these used 61 vCPU-hours."]}}